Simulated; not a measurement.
{"formula": "Ba2AuAs", "space_group": "Fm-3m", "property": "relaxed structure and formation energy", "method": {"name": "r²SCAN+rVV10", "program": "our DFT code", "known_error": "On compounds with a large volume per atom in our tests, it missed measured formation enthalpies by 0.06 eV per atom and volumes by 1.7% on average. Its competing phases and elements may have used any of our builds. Put on one zero, their energies agreed within 0.13 meV per atom in nine of ten, but about one magnetic run in fifty ended in another state."}, "notes": ["A learned potential took the relaxation's first steps, and DFT finished it. No distortion of lower symmetry was looked for, except any that an order of spins or orbitals brings, so the crystal may be unstable against one.", "The values with spin–orbit coupling rest on a further run, with no atom moved. All the others leave it out. In our tests on six compounds, our DFT code and VASP differed by 0.01 eV per atom on average in the coupling's effect on the formation energy.", "The hull is built from a list of measured and predicted phases of these elements, in the same method. Most of those were relaxed by a learned potential and then loosely by DFT, which in a few left the potential's cell as it was.", "In our tests the cohesive energies of 22 transition metals missed by 0.4 eV per atom on average, and a compound carries its elements' errors in proportion.", "The formation energy is relative to bcc Ba, fcc Au and grey As.", "Our list of phases has no other structure of this formula, so none was compared.", "The relaxed crystal is itself among the listed phases, one from the Materials Project."], "caution": "Some of these results are doubtful; see the notes after them.", "values": {"formation_energy_eV_per_atom": -1.136, "energy_above_hull_meV_per_atom": 16, "cohesive_energy_eV_per_atom": 3.97, "band_gap_eV": 0.8, "gap_is_direct": false, "least_direct_gap_eV": 1.08, "density_g_per_cm3": 7.31, "volume_Å3_per_atom": 31.03, "magnetic_order": "none", "formation_energy_with_spin_orbit_eV_per_atom": -1.114, "band_gap_with_spin_orbit_eV": 0.74, "least_direct_gap_with_spin_orbit_eV": 1.01, "dimensions_of_bonding": 3, "is_polar": false, "nearest_neighbours_Å": {"Ba–As": 3.43, "Ba–Au": 3.43}, "neighbours": {"Ba": "4 Au at 3.43 Å, 4 As at 3.43 Å and 6 Ba at 3.96 Å [BaAs₄ tetrahedron]", "Au": "8 Ba at 3.43 Å [cube]", "As": "8 Ba at 3.43 Å [AsBa₈ cube]"}, "lowest_mixture_of_other_formulas": [{"formula": "Ba8AuAs5", "space_group": "I-4", "share_of_atoms": 0.7, "formation_energy_eV_per_atom": -1.316, "structure_is_from": "Alexandria"}, {"formula": "BaAu2", "space_group": "P6/mmm", "share_of_atoms": 0.3, "formation_energy_eV_per_atom": -0.771, "structure_is_from": "the Materials Project"}], "energy_above_that_mixture_meV_per_atom": 16}, "structure": {"cell": {"a": 7.918}, "sites": [["Ba", "8c", 0.25, 0.25, 0.25], ["Au", "4a", 0, 0, 0], ["As", "4b", 0.5, 0.5, 0.5]], "relaxed_in": "r²SCAN+rVV10", "before_relaxation": {"source": "a calculated one from the Open Quantum Materials Database", "space_group": "Fm-3m", "cell": {"a": 8.027}, "sites": [["Ba", "8c", 0.25, 0.25, 0.25], ["Au", "4a", 0, 0, 0], ["As", "4b", 0.5, 0.5, 0.5]]}}, "repeats": [{"of": "relaxation and ground state", "report": ["VASP relaxed Ba₂AuAs again in r²SCAN+rVV10, from our DFT code's structure but with its own starting spins, with VASP's own PAW files and energies of the elements. Our DFT code's values are in brackets.", "It has space group Fm-3m, with a = 7.922 Å (7.918 Å).", "Formation energy: −1.140 eV per atom (−1.136).", "Volume: 31.07 Å³ per atom (31.03).", "Gap: 0.80 eV (0.80)."], "run_times": {"this_calculation": ["The learned potential PET-OMat, finite-difference Hessian to precondition DFT's relaxation (4 atoms): 11 s on 4 vCPUs (AMD EPYC)."]}}], "notes_on_the_results": {"notes": ["Through its 4 As, Ba shares edges with 6 Ba, and corners with 16 Ba (Ba–As–Ba 109 to 180°). That count leaves out Au.", "No moments survive from a start with parallel spins.", "The band gap is indirect, from L to a point near k = (0.46, 0.01, 0). The least direct gap lies at a point near k = (0.46, 0, 0). Here k is in the reciprocal axes of the conventional cell.", "At its size, the gap in r²SCAN+rVV10 is typically 20 to 40% too narrow, by our tests, and can be under half the real one."]}, "run_times": {"relaxation_and_ground_state": ["The learned potential PET-MAD, first guess at the structure, which DFT may not use (4 atoms): 9 s on 4 vCPUs (AMD EPYC).", "Our DFT code, r²SCAN+rVV10 single point, 4 runs (4 atoms): from 5 s (4×4×4 k-mesh) to 8 s (8×8×8 k-mesh) on 4 vCPUs (AMD EPYC), summing to 27 s.", "Our DFT code, r²SCAN+rVV10 relaxation (4 atoms, 5×5×5 k-mesh, 4 steps): 8 s on 4 vCPUs (AMD EPYC).", "Our DFT code, r²SCAN+rVV10 single point with band energies, 5 runs (4 atoms, 4×4×4 k-mesh): from 6 s (bands at 34 k-points) to 9 s (bands at 70 k-points) on 4 vCPUs (AMD EPYC), summing to 38 s.", "Our DFT code, r²SCAN+rVV10+SOC single point with band energies (4 atoms, 4×4×4 k-mesh, bands at 9 k-points): 9 s on 4 vCPUs (AMD EPYC).", "Together these used 6.1 vCPU-minutes."]}}